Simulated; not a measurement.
{"formula": "Au2HfIn", "space_group": "P4/mmm", "property": "magnetic ground state among collinear orders", "method": {"name": "r²SCAN", "program": "dft", "known_error": "On metals with no moment on V to Ni or in an f shell in our tests, it told rightly whether a magnet has a net moment or is an antiferromagnet in 4 of 7, gave moments to 7 of 18 that have no magnetic order, and made weak magnets' moments several times too large. Its competing phases and elements may have used any of our builds. Put on one zero, their energies agreed within 0.13 meV per atom in nine of ten, but about one magnetic run in fifty ended in another state."}, "notes": ["The moments are spins alone, and a site's is that within a sphere whose radius is about 0.4 of its atom's shortest bond.", "The values with spin–orbit coupling rest on a further run, with no atom moved and the spins started along c. All the others leave it out.", "r²SCAN can give a metal moments that are too large, or that the real one lacks, and can choose the wrong order."], "caution": "Some of these results are doubtful; see the notes after them.", "values": {"magnetic_order": "antiferromagnetic", "kind_of_order_is_decided_in_this_method": false, "net_moment_μB_per_formula_unit": 0.0, "site_moments_μB": {"Hf": [0.32, -0.32]}, "with_spin_orbit": {"sizes_of_spin_moments_μB": {"Hf": 0.27}}, "without_it_on_the_same_k_points": {"sizes_of_spin_moments_μB": {"Hf": 0.31}}, "list_of_orders": [{"order": "the ground state's order (spins opposed in none of the Hf–Hf pairs at 3.23 Å and all at 7.52 Å)", "energy_meV_per_magnetic_atom": -0.8}, {"order": "parallel spins", "energy_meV_per_magnetic_atom": 0}, {"order": "spins opposed in none of the Hf–Hf pairs at 3.23 Å and half at 7.52 Å", "energy_meV_per_magnetic_atom": 2.1}, {"order": "spins opposed in 1/4 of the Hf–Hf pairs at 3.23 Å and none at 7.52 Å", "energy_meV_per_magnetic_atom": 12.4}]}, "structure": {"cell": {"a": 3.229, "c": 7.52}, "sites": [["Au", "2g", 0, 0, 0.2397], ["Hf", "1c", 0.5, 0.5, 0], ["In", "1d", 0.5, 0.5, 0.5]], "relaxed_in": "r²SCAN", "starting_structure": "a calculated one from the Alexandria database"}, "ground_state": {"method": "r²SCAN", "program": "dft", "energy_above_hull_meV_per_atom": 120}, "notes_on_the_results": {"notes": ["By their coarse meshes of k-points, the list's energies can be several meV off.", "Another structure of this formula, one from the Materials Project in space group Fm-3m, lies 54 meV per atom below the crystal.", "The magnetic order is undecided, since the lowest states are too close to rank with confidence. One of them has a net moment of 0.6 μB per formula unit, and the values are for another. Spins are parallel out to 7.22 Å, and opposed in all of the Hf–Hf pairs at 7.52 Å and in all at 8.18 Å. The spins form alternating (001) layers, 7.5 Å apart.", "This is the lowest state found from nine collinear starts. The list's distances and energies, per Hf, are from rougher runs with fewer k-points, on the structure relaxed from parallel spins. With the full k-points, and relaxed only where that promised a gain, this state lies 0.4 meV per Hf below parallel spins. Relaxing this order promised next to no gain, so its structure is the one to which the parallel start relaxed. The list leaves out further states, from +19.2 up."]}}